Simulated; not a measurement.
{"formula": "AlCrF5", "space_group": "Immm", "property": "magnetic ground state among collinear orders", "method": {"name": "r²SCAN+U (U = 1 eV on Cr)", "program": "dft", "known_error": "On oxides and halides with a U in our tests, it told rightly whether a magnet has a net moment or is an antiferromagnet in 158 of 184, missed measured ordered moments by 0.3 μB on average, and gave an order to 10 of 11 that really have none. Its competing phases and elements may have used one too. Put on one zero, their energies agreed within 0.13 meV per atom in nine of ten, but about one magnetic run in fifty ended in another state."}, "notes": ["The moments are spins alone, and a site's is that within a sphere whose radius is about 0.4 of its atom's shortest bond.", "In our tests on five chlorides and bromides, the gap in r²SCAN with a U was up to 1.5 eV too narrow. We have tested no fluoride, whose gap may be several eV too narrow."], "caution": "Some of these results are doubtful; see the notes after them.", "values": {"magnetic_order": "ferromagnetic", "kind_of_order_is_decided_in_this_method": false, "net_moment_μB_per_formula_unit": 4.0, "magnetisation_T": 0.56, "site_moments_μB": {"Cr": 3.12}, "list_of_orders": [{"order": "parallel spins", "energy_meV_per_magnetic_atom": 0}, {"order": "spins opposed in none of the Cr–Cr pairs at 3.61 Å, half at 5.18 Å and all at 7.47 Å", "energy_meV_per_magnetic_atom": 0.1}, {"order": "spins opposed in none of the Cr–Cr pairs at 3.61 Å, all at 5.18 Å and none at 7.47 Å", "energy_meV_per_magnetic_atom": 0.3}, {"order": "spins opposed in half of the Cr–Cr pairs at 3.61 Å, 1/4 at 5.18 Å and half at 7.47 Å", "energy_meV_per_magnetic_atom": 0.6}, {"order": "spins opposed in all of the Cr–Cr pairs at 3.61 Å, half at 5.18 Å and all at 7.47 Å", "energy_meV_per_magnetic_atom": 1.1}]}, "structure": {"cell": {"a": 3.611, "b": 6.213, "c": 7.468}, "sites": [["Al", "2a", 0, 0, 0], ["Cr", "2c", 0.5, 0.5, 0], ["F", "2b", 0, 0.5, 0.5], ["F", "4g", 0, 0.291, 0], ["F", "4i", 0, 0, 0.2393]], "relaxed_in": "r²SCAN+U (U = 1 eV on Cr)", "starting_structure": "a calculated one from the Materials Project"}, "ground_state": {"method": "r²SCAN+U", "program": "dft", "energy_above_hull_meV_per_atom": 29}, "notes_on_the_results": {"notes": ["By their coarse meshes of k-points, the list's energies can be several meV off.", "The lowest calculated mixture of competing phases rests on the fitted energy of Cr, with which that metal's compounds are usually off by 0.1 eV for each of its atoms, and seldom by over 0.3. Alloys and other metal-rich compounds of Cr are left out in r²SCAN+U, and one of them might lower the mixture.", "The magnetic order is undecided, since the lowest states are too close to rank with confidence. One of them has opposed spins and no net moment, and the values are for another.", "This is the lowest state found from eight collinear starts. The list's distances and energies, per Cr, are from rougher runs with fewer k-points, on the structure relaxed from parallel spins. With the full k-points, and relaxed only where that promised a gain, the best other state lies 0.1 meV per Cr higher. The gap depends on the order: in r²SCAN+U and on the same k-points, another state, with opposed spins and no net moment, has a gap that is 0.17 eV wider. In the rougher runs, an opposed order at +1.2 meV per Cr has a gap in r²SCAN+U that is 0.59 eV wider than parallel spins'. The list leaves out further states, from +0.8 up.", "The electrons with a U may settle in several states, and this is the lowest that a search found in this cell."]}}